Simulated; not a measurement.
{"series": "Substitutional Cr at the 90° Shockley partial (single period) in diamond-cubic elements", "what_changes": "the host", "about": "These values are gathered from the members' own records, and the series may have further members that aren't given here. A pair of members is compared in the methods that have both. The methods disagree on it if two put it in opposite orders, each by more than any stated margin, and it's otherwise too close to tell if one is within that margin. Signs are counted likewise. A percentage is null where the mean size is within the margin. Agreement between methods doesn't show that they're right.", "quantities": [{"quantity": "the binding energy at the best place found, with the Fermi level at mid-gap unless a note says otherwise, in eV (positive for attraction)", "methods_and_checks": ["Plane-wave PAW DFT, on periodic arrays of dislocations 1 to 4 nm apart. r²SCAN relaxed the structures, and the other methods are single points. This kind of calculation missed its small check against measurements. In Si, r²SCAN binds neutral O 44% and neutral B 90% more strongly than measured, and neutral Au 53% more weakly, though measurements average over sites. A weaker check of sites, mostly against images of nitride alloys, passed with 9 of 10: in eight cases in GaN, AlN and diamond (four from one experiment) r²SCAN puts the solute on the observed side of the core, as its size alone would, and in GaN it picks the dislocation that gathers more Al, but not the one that gathers more Mg. Binding energies in other hosts, and the charge levels, are unchecked."], "members": [{"member": "Si", "note": "Its charge is −1 at the core and 0 in the perfect crystal.", "r²SCAN": 1.14, "HSE06": 1.28, "dielectric-dependent r²SCAN hybrid": 1.2}, {"member": "Ge", "note": "Its charge is −1 at the core and −1 in the perfect crystal. Its record lists doubts.", "r²SCAN": 1.24, "HSE06": 1.38, "dielectric-dependent r²SCAN hybrid": 1.27}], "agreement": {"margin": 0.03, "all methods": {"on_each_member's_sign": {"agree": 2, "disagree": 0}, "on_each_pair's_order": {"agree": 1, "disagree": 0}}, "HSE06 against r²SCAN": {"on_each_member's_sign": {"agree": 2, "disagree": 0}, "on_each_pair's_order": {"agree": 1, "disagree": 0}, "mean_difference": 0.14, "mean_absolute_difference_as_percent_of_the_mean_size": 11.8, "mean_absolute_difference_in_changes_between_members_as_percent_of_their_mean_size": 0.0}, "dielectric-dependent r²SCAN hybrid against r²SCAN": {"on_each_member's_sign": {"agree": 2, "disagree": 0}, "on_each_pair's_order": {"agree": 1, "disagree": 0}, "mean_difference": 0.045, "mean_absolute_difference_as_percent_of_the_mean_size": 3.8, "mean_absolute_difference_in_changes_between_members_as_percent_of_their_mean_size": 30.0}}}]}